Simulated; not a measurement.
{"material": "LuB₂ on H-terminated diamond(110)", "family": "contacts to diamond", "design": {"semiconductor": "diamond", "face": "(110)", "contact": "LuB2", "termination": "H"}, "name": "LuB₂ on H-terminated diamond(110)", "semiconductor": "diamond", "semiconductor_face": "(110)", "contact": "LuB2", "contact_structure": "relaxed from COD 1510749", "contact_space_group": "P6/mmm", "spin": "none, so any magnetic order is left out", "terminating_element": "H", "segregated_element": null, "method": "Periodic cells of alternating semiconductor and contact, each with two interfaces and its own orientation of the contact, which takes the strain. The learned potential PET-MAD chose each cell's endings and arrangement. Our DFT code then relaxed all but the semiconductor's middle in r²SCAN (PAW, 480 eV). A barrier joins r²SCAN's Fermi level to the bulk's HSE06 band edges through the electrostatic potential in that middle, with spin–orbit coupling in the valence edge. It and the interface energy are means of the cell's two interfaces. The interface energy is against the bulk semiconductor and the strained contact, whose strain energy is the learned potential's, at the chemical potentials given, which are in the middle of any range that is left free, and against the pure element for any added atoms. That with no reservoir has each cell at the potentials that favour it least, of those that the two crystals allow. A relaxation has settled once its forces are under 0.12 eV/Å and the next step promises under 0.03 eV, or once they are under 0.35 eV/Å and two steps have gained under 0.03 eV.", "check_against_measurements": {"summary": "This method failed its comparison with measurements on such contacts. Against published hole barriers of 38 contacts on bare or terminated diamond, it was 0.62 eV off (root mean square), and 0.31 eV too high on average. The difference between two contacts or terminations was 0.66 eV off, which ties with the 0.67 eV of predicting none. Compounds and interface energies are unchecked. That comparison came before terminated faces were made to keep their order, and a rerun of most of those cases was no better. The calculated gap is 5.30 eV, against a measured 5.47 (as quoted by Baumann and Nemanich, Journal of Applied Physics 83, 2072, 1998). So these values are this method's, and aren't known to be a real contact's.", "properties": {}}, "known_limit": "Where our DFT code holds a lanthanide's 4f shell in the core, it uses pslibrary's PAW files with an added f projector. That projector was set by agreement with VASP, so a repeat in VASP isn't wholly independent.", "notes": ["with one cell, the barrier is that of the arrangement found, and another search could give a different one", "the 4f electrons of Lu are held in the core, as for a trivalent atom", "every interface is clean and at 0 K; the search lets the outer 3 to 4 Å of each crystal mix, which for a reactive metal can take up most or all of the contact, as that may be only 11 Å thick", "the search is short and can miss the lowest arrangement, and the barriers have no image lowering or band bending", "the k-mesh is shifted to leave out the zone's centre, so states at a band's very edge aren't sampled; a negative barrier means that the Fermi level lies in the band, and its size is rough", "VASP supplied the band edges' small steps from the k-mesh to the true extrema, and the spin–orbit shift", "each face has one terminating atom for each of its outer atoms, and the search favoured arrangements that keep that layer on it under the contact"], "electron_barrier_eV": 4.47, "hole_barrier_eV": 0.82, "hse06_band_gap_eV": 5.3, "interface_energy_J_per_m2": 1.5, "interface_energy_with_no_reservoir_J_per_m2": 1.5, "values_are": "means over the cells", "cells_without_a_result": 0, "barrier_standard_error_eV": 0.14, "barrier_standard_error_is": "from the 0.14 eV by which such a contact's cells usually scatter", "chemical_potentials_against_the_elements_eV": {"C": 0.0, "Lu": -1.19, "B": -0.59}, "cells": [{"contact_face": "(10-11)", "contact_strains_percent": [-4.6, -6.1], "area_angstrom2": 53.8, "formula": "C192H24B48Lu24", "electron_barrier_eV": 4.47, "hole_barrier_eV": 0.82, "interface_energy_J_per_m2": 1.5, "k_mesh": [4, 4, 1], "largest_force_eV_per_angstrom": 0.204, "relaxation_settled": true, "thickest_mixed_layer_angstrom": 0.0, "contact_atoms": 72, "contact_atoms_over_3.6_angstrom_from_the_semiconductors": 72, "structure_from_the_learned_potential": {"lattice_angstrom": [[5.035, 3.561, 0.0], [-5.035, 7.121, 0.0], [-0.456, 1.553, 37.679]], "species": ["B", "B", "B", "B", "Lu", "Lu", "Lu", "Lu", "B", "B", "B", "B", "B", "B", "B", "B", "Lu", "B", "Lu", "B", "B", "B", "Lu", "Lu", "H", "H", "H", "H", "H", "H", "H", "H", "H", "H", "H", "H", "C", "C", "C", "C", "C", "C", "C", "C", "C", "C", "C", "C", "C", "C", "C", "C", "C", "C", "C", "C", "C", "C", "C", "C", "C", "C", "C", "C", "C", "C", "C", "C", "C", "C", "C", "C", "C", "C", "C", "C", "C", "C", "C", "C", "C", "C", "C", "C", "C", "C", "C", "C", "C", "C", "C", "C", "C", "C", "C", "C", "C", "C", "C", "C", "C", "C", "C", "C", "C", "C", "C", "C", "C", "C", "C", "C", "C", "C", "C", "C", "C", "C", "C", "C", "C", "C", "C", "C", "C", "C", "C", "C", "C", "C", "C", "C", "C", "C", "C", "C", "C", "C", "C", "C", "C", "C", "C", "C", "C", "C", "C", "C", "C", "C", "C", "C", "C", "C", "C", "C", "C", "C", "C", "C", "C", "C", "C", "C", "C", "C", "C", "C", "C", "C", "C", "C", "C", "C", "C", "C", "C", "C", "C", "C", "C", "C", "C", "C", "C", "C", "C", "C", "C", "C", "C", "C", "C", "C", "C", "C", "C", "C", "C", "C", "C", "C", "C", "C", "C", "C", "C", "C", "C", "C", "C", "C", "C", "C", "C", "C", "C", "C", "C", "C", "C", "C", "C", "C", "C", "C", "C", "C", "H", "H", "H", "H", "H", "H", "H", "H", "H", "H", "H", "H", "Lu", "Lu", "Lu", "B", "B", "B", "B", "Lu", "B", "B", "B", "B", "B", "B", "B", "B", "Lu", "Lu", "Lu", "Lu", "B", "B", "B", "B", "B", "B", "B", "B", "Lu", "Lu", "Lu", "Lu", "B", "B", "B", "B", "B", "B", "B", "B", "Lu", "Lu", "Lu", "Lu", "B", "B", "B", "B"], "cartesian_positions_angstrom": [[2.134, 2.1, -15.817], [0.875, 6.551, -15.817], [4.652, 3.88, -15.815], [-1.643, 4.77, -15.816], [3.236, 5.884, -15.531], [-3.058, 6.774, -15.53], [-0.54, 8.554, -15.53], [0.719, 4.104, -15.529], [0.579, 1.63, -15.103], [1.837, 7.861, -15.104], [3.095, 3.409, -15.102], [-0.68, 6.08, -15.102], [-1.354, 7.031, -13.599], [-0.095, 2.579, -13.597], [2.422, 4.36, -13.597], [1.164, 8.812, -13.598], [4.798, 3.675, -13.095], [-0.409, 8.366, -13.089], [-1.497, 4.566, -13.093], [3.366, 5.698, -13.088], [-2.93, 6.59, -13.084], [0.847, 3.916, -13.084], [1.021, 6.344, -13.083], [2.281, 1.894, -13.077], [1.263, 1.204, -10.335], [1.259, 8.33, -10.333], [0.01, 10.364, -10.335], [-1.252, 8.322, -10.327], [-2.513, 6.792, -10.332], [1.251, 4.757, -10.334], [3.762, 4.773, -10.337], [2.514, 6.803, -10.327], [-0.008, 3.241, -10.333], [-1.253, 4.749, -10.326], [2.505, 3.253, -10.326], [-0.003, 6.822, -10.316], [-3.778, 5.357, -9.411], [0.003, 6.208, -9.404], [-1.26, 8.92, -9.409], [1.26, 5.352, -9.412], [1.255, 1.798, -9.407], [2.514, 2.65, -9.406], [-0.005, 2.65, -9.412], [-1.263, 1.796, -9.41], [-2.518, 6.208, -9.408], [-1.258, 5.358, -9.406], [-0.001, 9.772, -9.407], [2.514, 6.21, -9.405], [-0.002, 10.685, -8.179], [-3.776, 8.006, -8.179], [2.515, 3.564, -8.18], [-0.002, 7.123, -8.178], [-2.521, 3.563, -8.181], [1.256, 8.008, -8.181], [-1.26, 4.443, -8.179], [3.775, 4.447, -8.18], [-1.259, 8.009, -8.18], [-0.001, 3.559, -8.181], [-2.516, 7.122, -8.18], [1.256, 4.446, -8.179], [1.257, 1.78, -6.92], [-1.259, 5.34, -6.921], [-0.0, 6.228, -6.919], [2.517, 2.669, -6.92], [1.256, 8.9, -6.92], [-0.002, 9.791, -6.921], [3.771, 5.339, -6.92], [-1.259, 8.898, -6.918], [2.515, 6.234, -6.919], [-0.004, 2.667, -6.92], [1.259, 5.338, -6.918], [-2.519, 6.228, -6.921], [-1.259, 4.449, -5.662], [2.517, 3.561, -5.663], [0.0, 7.121, -5.663], [2.517, 7.122, -5.659], [1.258, 8.009, -5.662], [1.258, 4.447, -5.66], [-3.776, 8.01, -5.664], [-1.259, 8.009, -5.659], [-0.0, 3.559, -5.662], [5.035, 3.561, -5.662], [3.775, 4.45, -5.662], [-2.518, 7.119, -5.663], [-3.778, 5.34, -4.405], [-1.26, 8.901, -4.403], [2.515, 6.231, -4.403], [-0.002, 9.793, -4.403], [-1.26, 5.34, -4.403], [1.258, 1.779, -4.405], [2.517, 2.671, -4.406], [-1.26, 1.781, -4.404], [1.257, 5.339, -4.405], [-0.0, 2.671, -4.403], [-0.002, 6.232, -4.405], [-2.519, 6.23, -4.404], [-2.518, 7.121, -3.147], [1.259, 8.011, -3.147], [2.518, 3.561, -3.147], [-3.777, 8.011, -3.147], [0.0, 3.561, -3.147], [3.777, 4.451, -3.147], [0.0, 7.121, -3.147], [-1.259, 4.451, -3.147], [0.0, 0.0, -3.147], [-1.259, 8.011, -3.147], [-2.518, 3.561, -3.147], [1.259, 4.451, -3.147], [-1.259, 8.902, -1.888], [-2.518, 6.231, -1.888], [3.777, 5.341, -1.888], [2.518, 2.67, -1.888], [1.259, 5.341, -1.888], [0.0, 2.67, -1.888], [-3.777, 5.341, -1.888], [0.0, 6.231, -1.888], [1.259, 1.78, -1.888], [0.0, 9.792, -1.888], [-1.259, 5.341, -1.888], [2.518, 6.231, -1.888], [0.0, 0.0, -0.629], [-1.259, 8.011, -0.629], [0.0, 3.561, -0.629], [3.777, 4.451, -0.629], [-2.518, 3.561, -0.629], [1.259, 4.451, -0.629], [-2.518, 7.121, -0.629], [1.259, 8.011, -0.629], [2.518, 3.561, -0.629], [1.259, 0.89, -0.629], [0.0, 7.121, -0.629], [-1.259, 4.451, -0.629], [1.259, 1.78, 0.629], [0.0, 9.792, 0.629], [1.259, 5.341, 0.629], [0.0, 2.67, 0.629], [-1.259, 5.341, 0.629], [2.518, 6.231, 0.629], [-1.259, 8.902, 0.629], [-2.518, 6.231, 0.629], [-1.259, 1.78, 0.629], [2.518, 2.67, 0.629], [-3.777, 5.341, 0.629], [0.0, 6.231, 0.629], [2.518, 3.561, 1.888], [1.259, 0.89, 1.888], [-2.518, 3.561, 1.888], [1.259, 4.451, 1.888], [0.0, 7.121, 1.888], [-1.259, 4.451, 1.888], [0.0, 0.0, 1.888], [-1.259, 8.011, 1.888], [0.0, 3.561, 1.888], [3.777, 4.451, 1.888], [-2.518, 7.121, 1.888], [1.259, 8.011, 1.888], [-1.259, 1.78, 3.147], [2.518, 2.67, 3.147], [-1.259, 5.341, 3.147], [2.518, 6.231, 3.147], [-3.777, 5.341, 3.147], [0.0, 6.231, 3.147], [1.259, 1.78, 3.147], [0.0, 9.792, 3.147], [1.259, 5.341, 3.147], [0.0, 2.67, 3.147], [-1.259, 8.902, 3.147], [-2.518, 6.231, 3.147], [-0.0, 7.119, 4.404], [-1.259, 8.01, 4.404], [-1.261, 4.448, 4.402], [-2.518, 7.12, 4.405], [0.001, -0.002, 4.405], [-2.52, 3.559, 4.405], [1.257, 8.011, 4.404], [-0.002, 3.559, 4.404], [3.777, 4.449, 4.402], [-3.777, 8.012, 4.402], [1.258, 4.448, 4.402], [2.518, 3.558, 4.404], [-0.002, 9.79, 5.662], [-2.516, 6.226, 5.66], [0.0, 6.23, 5.662], [2.516, 6.23, 5.662], [-1.256, 5.338, 5.66], [1.26, 1.78, 5.662], [-1.26, 1.781, 5.66], [-1.26, 8.901, 5.661], [0.0, 2.666, 5.659], [2.518, 2.67, 5.662], [1.258, 5.34, 5.66], [-3.777, 5.342, 5.661], [-3.775, 8.011, 6.918], [-1.258, 4.45, 6.92], [1.257, 8.01, 6.917], [-5.034, 7.12, 6.921], [-2.518, 3.561, 6.919], [-1.26, 8.009, 6.919], [1.257, 4.449, 6.917], [-0.0, 7.119, 6.922], [-2.518, 7.117, 6.918], [3.778, 4.449, 6.917], [0.0, 3.558, 6.917], [2.517, 3.561, 6.921], [-2.516, 6.223, 8.178], [1.259, 8.903, 8.177], [0.0, 6.221, 8.178], [2.517, 6.225, 8.175], [1.257, 1.779, 8.179], [-1.26, 8.903, 8.18], [1.26, 5.341, 8.176], [0.0, 9.786, 8.178], [-1.259, 5.34, 8.181], [2.515, 2.664, 8.178], [-1.259, 1.782, 8.178], [-0.0, 2.664, 8.177], [-2.515, 7.133, 9.406], [1.26, 7.988, 9.402], [-0.0, 7.136, 9.408], [0.002, 3.578, 9.406], [3.776, 4.426, 9.403], [-2.516, 3.578, 9.404], [1.26, 4.433, 9.405], [-1.259, 7.99, 9.41], [2.516, 3.577, 9.407], [-3.772, 7.989, 9.406], [0.002, 0.017, 9.406], [-1.257, 4.429, 9.412], [1.257, 8.59, 10.324], [1.255, 5.034, 10.324], [-2.518, 6.541, 10.333], [-0.003, 2.974, 10.329], [0.009, 6.533, 10.328], [-1.26, 8.588, 10.333], [2.517, 6.555, 10.328], [2.519, 2.98, 10.328], [3.78, 5.021, 10.329], [1.272, 1.456, 10.328], [-0.003, 10.115, 10.333], [-1.258, 5.006, 10.339], [-1.031, 7.49, 13.046], [2.747, 4.816, 13.049], [-3.547, 5.708, 13.058], [-2.115, 3.679, 13.056], [-0.856, 9.912, 13.058], [0.402, 5.462, 13.058], [-3.375, 8.135, 13.06], [0.227, 3.038, 13.066], [-1.176, 5.024, 13.566], [1.342, 6.801, 13.569], [2.601, 2.351, 13.572], [0.084, 0.571, 13.572], [-1.844, 5.968, 15.073], [0.673, 7.748, 15.073], [1.934, 3.298, 15.076], [-0.586, 1.517, 15.077], [0.534, 5.275, 15.5], [-0.725, 9.725, 15.501], [-1.984, 3.495, 15.502], [-3.242, 7.945, 15.502], [-3.401, 5.496, 15.789], [-0.882, 7.276, 15.79], [0.376, 2.826, 15.791], [2.894, 4.606, 15.792], [-4.024, 6.379, 17.346], [-1.506, 8.159, 17.346], [-0.247, 3.708, 17.346], [2.27, 5.488, 17.347], [2.115, 3.039, 17.698], [-0.403, 1.259, 17.698], [0.856, 7.49, 17.698], [-1.662, 5.71, 17.697], [-3.07, 7.699, 18.084], [-0.552, 9.479, 18.084], [0.707, 5.028, 18.084], [-1.811, 3.248, 18.084], [1.349, 1.45, 19.569], [3.867, 3.23, 19.569], [0.09, 5.9, 19.569], [-2.428, 4.12, 19.569], [2.46, 5.22, 19.951], [-0.057, 3.44, 19.951], [-3.834, 6.11, 19.951], [-1.316, 7.891, 19.951], [2.304, 2.769, 20.308], [-0.214, 0.989, 20.308], [1.045, 7.22, 20.308], [-1.472, 5.44, 20.307]]}, "structure_relaxed_in_r2scan": {"lattice_angstrom": [[5.035, 3.561, 0.0], [-5.035, 7.121, 0.0], [-0.414, 1.517, 37.998]], "species": ["B", "B", "B", "B", "Lu", "Lu", "Lu", "Lu", "B", "B", "B", "B", "B", "B", "B", "B", "Lu", "B", "Lu", "B", "B", "B", "Lu", "Lu", "H", "H", "H", "H", "H", "H", "H", "H", "H", "H", "H", "H", "C", "C", "C", "C", "C", "C", "C", "C", "C", "C", "C", "C", "C", "C", "C", "C", "C", "C", "C", "C", "C", "C", "C", "C", "C", "C", "C", "C", "C", "C", "C", "C", "C", "C", "C", "C", "C", "C", "C", "C", "C", "C", "C", "C", "C", "C", "C", "C", "C", "C", "C", "C", "C", "C", "C", "C", "C", "C", "C", "C", "C", "C", "C", "C", "C", "C", "C", "C", "C", "C", "C", "C", "C", "C", "C", "C", "C", "C", "C", "C", "C", "C", "C", "C", "C", "C", "C", "C", "C", "C", "C", "C", "C", "C", "C", "C", "C", "C", "C", "C", "C", "C", "C", "C", "C", "C", "C", "C", "C", "C", "C", "C", "C", "C", "C", "C", "C", "C", "C", "C", "C", "C", "C", "C", "C", "C", "C", "C", "C", "C", "C", "C", "C", "C", "C", "C", "C", "C", "C", "C", "C", "C", "C", "C", "C", "C", "C", "C", "C", "C", "C", "C", "C", "C", "C", "C", "C", "C", "C", "C", "C", "C", "C", "C", "C", "C", "C", "C", "C", "C", "C", "C", "C", "C", "C", "C", "C", "C", "C", "C", "C", "C", "C", "C", "C", "C", "C", "C", "C", "C", "C", "C", "H", "H", "H", "H", "H", "H", "H", "H", "H", "H", "H", "H", "Lu", "Lu", "Lu", "B", "B", "B", "B", "Lu", "B", "B", "B", "B", "B", "B", "B", "B", "Lu", "Lu", "Lu", "Lu", "B", "B", "B", "B", "B", "B", "B", "B", "Lu", "Lu", "Lu", "Lu", "B", "B", "B", "B", "B", "B", "B", "B", "Lu", "Lu", "Lu", "Lu", "B", "B", "B", "B"], "cartesian_positions_angstrom": [[2.11, 2.122, -15.992], [0.851, 6.573, -15.991], [4.628, 3.902, -15.99], [-1.666, 4.792, -15.99], [3.212, 5.903, -15.634], [-3.081, 6.793, -15.632], [-0.564, 8.573, -15.632], [0.695, 4.123, -15.632], [0.564, 1.64, -15.23], [1.821, 7.87, -15.229], [3.08, 3.42, -15.23], [-0.696, 6.09, -15.229], [-1.345, 7.008, -13.792], [-0.086, 2.557, -13.795], [2.431, 4.337, -13.794], [1.172, 8.788, -13.794], [4.806, 3.651, -13.126], [-0.411, 8.357, -13.231], [-1.489, 4.541, -13.126], [3.366, 5.686, -13.234], [-2.929, 6.578, -13.231], [0.846, 3.907, -13.23], [1.03, 6.319, -13.114], [2.288, 1.87, -13.112], [1.255, 1.2, -10.337], [1.252, 8.344, -10.339], [0.001, 10.362, -10.333], [-1.254, 8.323, -10.334], [-2.526, 6.801, -10.335], [1.267, 4.765, -10.334], [3.77, 4.776, -10.337], [2.525, 6.797, -10.338], [0.005, 3.241, -10.337], [-1.253, 4.76, -10.331], [2.525, 3.258, -10.331], [-0.008, 6.814, -10.331], [-3.776, 5.36, -9.41], [-0.0, 6.212, -9.411], [-1.262, 8.915, -9.414], [1.259, 5.36, -9.414], [1.259, 1.805, -9.415], [2.52, 2.654, -9.413], [-0.001, 2.654, -9.414], [-1.259, 1.802, -9.412], [-2.52, 6.216, -9.413], [-1.262, 5.365, -9.41], [-0.002, 9.765, -9.409], [2.518, 6.211, -9.41], [-0.0, 10.684, -8.185], [-3.779, 8.012, -8.187], [2.518, 3.567, -8.183], [-0.001, 7.126, -8.182], [-2.518, 3.56, -8.182], [1.26, 8.008, -8.182], [-1.262, 4.449, -8.183], [3.778, 4.449, -8.185], [-1.261, 8.01, -8.18], [-0.003, 3.565, -8.185], [-2.521, 7.126, -8.184], [1.257, 4.448, -8.184], [1.256, 1.783, -6.923], [-1.26, 5.344, -6.921], [0.0, 6.231, -6.922], [2.516, 2.671, -6.923], [1.259, 8.902, -6.92], [0.0, 9.792, -6.92], [3.778, 5.339, -6.921], [-1.259, 8.903, -6.921], [2.518, 6.229, -6.919], [-0.002, 2.674, -6.924], [1.259, 5.34, -6.922], [-2.519, 6.234, -6.923], [-1.261, 4.452, -5.665], [2.516, 3.562, -5.664], [-0.002, 7.122, -5.663], [2.519, 7.119, -5.662], [1.259, 8.009, -5.663], [1.257, 4.451, -5.663], [-3.778, 8.014, -5.664], [-1.26, 8.013, -5.664], [-0.003, 3.562, -5.665], [5.036, 3.561, -5.663], [3.777, 4.449, -5.663], [-2.52, 7.125, -5.665], [-3.774, 5.34, -4.405], [-1.259, 8.902, -4.405], [2.517, 6.229, -4.403], [0.002, 9.79, -4.405], [-1.262, 5.341, -4.406], [1.258, 1.782, -4.404], [2.518, 2.671, -4.406], [-1.258, 1.78, -4.406], [1.256, 5.341, -4.405], [-0.001, 2.672, -4.406], [-0.003, 6.23, -4.405], [-2.519, 6.234, -4.408], [-2.518, 7.121, -3.147], [1.259, 8.011, -3.147], [2.518, 3.561, -3.147], [-3.777, 8.011, -3.147], [0.0, 3.561, -3.147], [3.777, 4.451, -3.147], [0.0, 7.121, -3.147], [-1.259, 4.451, -3.147], [0.0, 0.0, -3.147], [-1.259, 8.011, -3.147], [-2.518, 3.561, -3.147], [1.259, 4.451, -3.147], [-1.259, 8.902, -1.888], [-2.518, 6.231, -1.888], [3.777, 5.341, -1.888], [2.518, 2.67, -1.888], [1.259, 5.341, -1.888], [0.0, 2.67, -1.888], [-3.777, 5.341, -1.888], [0.0, 6.231, -1.888], [1.259, 1.78, -1.888], [0.0, 9.792, -1.888], [-1.259, 5.341, -1.888], [2.518, 6.231, -1.888], [0.0, 0.0, -0.629], [-1.259, 8.011, -0.629], [0.0, 3.561, -0.629], [3.777, 4.451, -0.629], [-2.518, 3.561, -0.629], [1.259, 4.451, -0.629], [-2.518, 7.121, -0.629], [1.259, 8.011, -0.629], [2.518, 3.561, -0.629], [1.259, 0.89, -0.629], [0.0, 7.121, -0.629], [-1.259, 4.451, -0.629], [1.259, 1.78, 0.629], [0.0, 9.792, 0.629], [1.259, 5.341, 0.629], [0.0, 2.67, 0.629], [-1.259, 5.341, 0.629], [2.518, 6.231, 0.629], [-1.259, 8.902, 0.629], [-2.518, 6.231, 0.629], [-1.259, 1.78, 0.629], [2.518, 2.67, 0.629], [-3.777, 5.341, 0.629], [0.0, 6.231, 0.629], [2.518, 3.561, 1.888], [1.259, 0.89, 1.888], [-2.518, 3.561, 1.888], [1.259, 4.451, 1.888], [0.0, 7.121, 1.888], [-1.259, 4.451, 1.888], [0.0, 0.0, 1.888], [-1.259, 8.011, 1.888], [0.0, 3.561, 1.888], [3.777, 4.451, 1.888], [-2.518, 7.121, 1.888], [1.259, 8.011, 1.888], [-1.259, 1.78, 3.147], [2.518, 2.67, 3.147], [-1.259, 5.341, 3.147], [2.518, 6.231, 3.147], [-3.777, 5.341, 3.147], [0.0, 6.231, 3.147], [1.259, 1.78, 3.147], [0.0, 9.792, 3.147], [1.259, 5.341, 3.147], [0.0, 2.67, 3.147], [-1.259, 8.902, 3.147], [-2.518, 6.231, 3.147], [0.001, 7.122, 4.405], [-1.259, 8.011, 4.405], [-1.26, 4.454, 4.408], [-2.52, 7.124, 4.403], [-0.001, -0.002, 4.406], [-2.516, 3.558, 4.406], [1.262, 8.01, 4.405], [-0.002, 3.562, 4.404], [3.777, 4.451, 4.405], [-3.78, 8.013, 4.405], [1.259, 4.451, 4.404], [2.518, 3.56, 4.405], [0.001, 9.79, 5.663], [-2.519, 6.234, 5.662], [0.002, 6.232, 5.664], [2.518, 6.228, 5.663], [-1.26, 5.345, 5.665], [1.258, 1.782, 5.663], [-1.256, 1.781, 5.664], [-1.258, 8.901, 5.664], [0.001, 2.672, 5.663], [2.519, 2.669, 5.664], [1.258, 5.339, 5.664], [-3.775, 5.34, 5.663], [-3.777, 8.012, 6.92], [-1.258, 4.451, 6.921], [1.262, 8.01, 6.922], [-5.034, 7.118, 6.922], [-2.515, 3.557, 6.921], [-1.26, 8.009, 6.922], [1.26, 4.448, 6.921], [0.001, 7.123, 6.922], [-2.519, 7.12, 6.923], [3.779, 4.449, 6.921], [0.001, 3.56, 6.923], [2.52, 3.559, 6.923], [-2.518, 6.227, 8.186], [1.257, 8.905, 8.184], [0.0, 6.228, 8.181], [2.517, 6.228, 8.185], [1.258, 1.78, 8.184], [-1.257, 8.904, 8.182], [1.259, 5.342, 8.18], [-0.001, 9.792, 8.187], [-1.259, 5.342, 8.182], [2.517, 2.665, 8.182], [-1.26, 1.782, 8.184], [-0.0, 2.665, 8.187], [-2.52, 7.146, 9.409], [1.26, 7.988, 9.408], [0.001, 7.138, 9.413], [0.002, 3.586, 9.409], [3.777, 4.426, 9.41], [-2.516, 3.58, 9.412], [1.263, 4.434, 9.41], [-1.258, 7.992, 9.414], [2.518, 3.575, 9.414], [-3.78, 7.997, 9.416], [0.001, 0.017, 9.419], [-1.259, 4.434, 9.413], [1.255, 8.586, 10.333], [1.25, 5.032, 10.329], [-2.522, 6.553, 10.336], [-0.004, 2.978, 10.33], [0.011, 6.534, 10.33], [-1.264, 8.598, 10.331], [2.522, 6.561, 10.339], [2.52, 2.979, 10.334], [3.788, 5.027, 10.334], [1.264, 1.457, 10.342], [-0.005, 10.115, 10.345], [-1.255, 5.012, 10.339], [-1.05, 7.523, 13.072], [2.728, 4.85, 13.083], [-3.567, 5.741, 13.089], [-2.128, 3.704, 13.192], [-0.867, 9.935, 13.189], [0.391, 5.486, 13.19], [-3.387, 8.157, 13.191], [0.208, 3.072, 13.084], [-1.193, 5.054, 13.751], [1.324, 6.835, 13.751], [2.583, 2.384, 13.749], [0.066, 0.603, 13.751], [-1.843, 5.974, 15.186], [0.673, 7.754, 15.186], [1.933, 3.303, 15.186], [-0.585, 1.523, 15.186], [0.542, 5.271, 15.59], [-0.718, 9.721, 15.59], [-1.976, 3.491, 15.592], [-3.234, 7.942, 15.591], [-3.392, 5.492, 15.946], [-0.873, 7.272, 15.947], [0.386, 2.821, 15.946], [2.903, 4.602, 15.947], [-4.014, 6.372, 17.479], [-1.495, 8.152, 17.479], [-0.237, 3.701, 17.479], [2.281, 5.481, 17.479], [2.126, 3.029, 17.812], [-0.392, 1.249, 17.813], [0.867, 7.48, 17.812], [-1.65, 5.7, 17.812], [-3.054, 7.685, 18.232], [-0.536, 9.466, 18.232], [0.722, 5.015, 18.232], [-1.795, 3.234, 18.232], [1.357, 1.447, 19.72], [3.875, 3.227, 19.72], [0.098, 5.897, 19.72], [-2.419, 4.117, 19.72], [2.471, 5.212, 20.141], [-0.046, 3.432, 20.141], [-3.823, 6.102, 20.141], [-1.305, 7.882, 20.141], [2.316, 2.76, 20.473], [-0.201, 0.98, 20.473], [1.057, 7.211, 20.473], [-1.46, 5.431, 20.473]]}}], "run_times": ["structure search with the learned potential PET-MAD (288 atoms): 2,588 s on 16 vCPUs (AMD EPYC).", "r²SCAN relaxation in our DFT code (288 atoms): 2,251 s on 16 vCPUs (Intel Xeon).", "r²SCAN single point in our DFT code (288 atoms): 935 s on 16 vCPUs (Intel Xeon)."]}